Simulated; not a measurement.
{"property": "capture of carriers at a defect's level", "host": "monoclinic ZrO₂", "formula": "ZrO2", "space_group": "P2_1/c", "defect": "Be on a site of Zr", "symbol": "Be_Zr", "level": "(0/-1)", "method": "Every value is calculated by DFT, and not measured, in our plane-wave PAW DFT code. Each is under its method's name: the screened hybrid HSE06; DD-r²SCAN, which is r²SCAN with a share of 1/ε∞ = 0.206 of unscreened exact exchange; the middle-range hybrid HISS; or plain r²SCAN, whose gap is too narrow. The cell has 144 sites, on r²SCAN's lattice, with one mean-value k-point and smooth cutoffs centred on 510 eV (HSE06 and HISS) and 540 eV (DD-r²SCAN and r²SCAN). Each charge's start came from a search of many sites, shapes and spins in r²SCAN and HSE06. HSE06 relaxed those starts. To find two states that a downhill path joins, one charge's structure is then given the other charge and relaxed. Each method relaxed both states at those spins, and followed each along the line through the minima, with closed shells kept unpolarised. Lower electronic states were searched for at both minima's structures, and not at the other points. The points take a looser SCF tolerance than the default, which moved a test's energy by under 0.2 meV. Where the carrier leaves its orbital on the defect, the difference of the two curves is extended as a straight line. Levels have Kumagai and Oba's correction (Phys. Rev. B 89, 195205), and count from that method's own band edges. The ions beyond the cell are added, as a second vibration that a point charge displaces, to the relaxation energies, Huang–Rhys factors, light, barriers and cross-sections. Cross-sections follow Alkauskas, Yan and Van de Walle (Phys. Rev. B 90, 075202), on each method's anharmonic curves. All take HSE06's electron–phonon coupling with the bands within 26 meV of the edge, uncorrected for the cell's charge, and a point charge's Sommerfeld factor at HSE06's harmonic mean mass. That analysis is by our own code. There is no spin–orbit coupling, dispersion term, vibrational entropy or narrowing of the gap by vibrations.", "lab_check": {"result": "This kind missed most of the marks that were set before it was compared with measurements. Only its levels passed. The figures are HSE06's, mostly for Si, Ge and GaN, and no gate oxide or silicon nitride was checked.", "levels": "Passed in HSE06 and DD-r²SCAN, and missed in the other two. 55 of 57 were found, and missed by 0.13 eV on average (10% of the gap), and by up to 0.67. DD-r²SCAN's missed by 0.13, HISS's by 0.18 and r²SCAN's by 0.28. Differences within a host missed by 0.14 eV, which is 90% of their mean size, though those over 0.2 eV had the right sign in 93% of pairs. The only three in oxides (Ga₂O₃ and ZnO) were all about 0.4 eV too shallow (34 to 71% of their depth). HSE06's gaps of GaN and AlN are 8% too narrow, and the other hybrids' 5 to 16% too wide. Oxides' gaps may be further off.", "relaxation_energies": "Missed. 20 were too large by 0.17 eV on average (53% of the measured mean), as an offset and not a factor, and the other hybrids' were larger still. In GaN about 0.07 eV of that comes from how the measured ones are defined. Changes within a host were good to 28%, and those over 0.1 eV had the right sign in 96% of pairs. Ten phonon energies were 37% too low, largely as they leave out the ions beyond the cell.", "light": "Missed. All 16 energies were too low, by 0.45 eV on average (17%; DD-r²SCAN's missed by 12% and HISS's by 11%) and by up to 1.3 in ZnO, though changes over 0.2 eV within a host all had the right sign. Ten widths in GaN were within 11% on average, but their order was unreliable.", "cross_sections": "Missed badly. 30 of 44 got a value. The 16 that release under three times their relaxation energy were off by a median factor of 10, and by up to 10⁵. The other 14 were off by a median factor of about 6,000, and by up to 10¹⁰ or more, nearly all too low, as were all 7 at attractive centres.", "barriers": "Missed. The cross-sections' own had a value for only 11, which missed by 0.02 eV on average, or as much as their size. Of the 16 classical barriers on the curves, 8 were under 0.1 eV, and the rest were 0.12 to 2.3 eV. So a high barrier or a small cross-section here doesn't show that the real capture is slow."}, "known_error": "A random sample, of 69 levels of 25 defects, was repeated in HSE06 in a cell about twice as large, at one k-point. In gaps over 2 eV the levels moved by 0.3% of the gap on average, the relaxation energies by 1.5% of their mean and the barriers by 5% of theirs. In narrower gaps those were 1.3%, 7% and 27%, the last mostly in a few cases. Cross-sections typically moved under twofold, but at worst by over 10⁵ (in Ge). By the later, fuller set of those repeats, about one in nine distances between the minima, and one in seven Huang–Rhys factors, moved by 10% or more. Searching 26 crossings in all coordinates changed their barriers by about 20% of their mean, and lowered 5 by over 0.1 eV. In a small cell, VASP's HSE06 repeated 172 sums of the two relaxation energies to 0.3% of their mean in the wider gaps, and to 0.5% in the narrower. In one more it ended in another electronic state, and was 55% higher. A barrier that rests on an extended curve is rough. Searching 47 defects again, with three times the random moves, found a state that was over 0.1 eV lower at 5 of their 154 stable charges (3%), all in oxides.", "definitions": "Q is the mass-weighted distance along the straight line from the higher charge's minimum (x = 0) to the lower's (x = 1). A charge's relaxation energy is its energy at the other's structure above its own minimum. Its phonon energy is from the cell's curvature along Q about that minimum, and its Huang–Rhys factor counts the phonons in its relaxation. A barrier on the curves is the least classical energy at which the two states meet, with the carrier at its band's edge. Tunnelling or a crossing off the line can make a real activation energy far lower, and a repulsive centre's field adds to it. Marcus's is (released − λ)²/4λ, for the mean relaxation energy λ, where the two are within twofold. A capture is inverted if it releases more than the final charge's relaxation energy. Light's energies are vertical ones, between the level and that band's edge. They're given where they lie in the gap and both charges keep the carrier on the defect, and don't show that it glows. A width is at half height, for a Gaussian. It takes one vibration along the line for all those in the cell, and so is narrower than they would give wherever soft and stiff ones both take part. A cross-section is for direct capture by many phonons alone, into one final structure, and is the coefficient over √(3kT/m), with the density-of-states mass. It leaves out capture through excited or hydrogen-like states, other vibrations, Auger capture and light, so a real one can be far larger. The carrier is taken to be in its band, though many oxides trap holes by themselves. A host's atom between the sites, with an empty site beside it, has sometimes just swung aside by about 1 Å, with its bonds whole. A small v is a vacancy.", "notes_with_values_in_HSE06_unless_they_name_another_method": ["In this host HSE06 traps a hole with no defect, about 0.18 eV from its band's edge. So a defect binds one only by as much as its level is deeper than that.", "Some of these results are doubtful; see the notes after them."], "band_gap_eV": {"HSE06": 5.29, "DD-r²SCAN": 6.01, "HISS": 6.14, "r²SCAN": 4.15}, "level_above_valence_band_eV": {"HSE06": 2.05, "DD-r²SCAN": 2.18, "HISS": 2.56, "r²SCAN": 1.09}, "distance_between_the_minima_u½Å": {"HSE06": 6.39, "DD-r²SCAN": 6.32, "HISS": 6.25, "r²SCAN": 6.52}, "longest_move_of_an_atom_Å": {"HSE06": 0.89, "DD-r²SCAN": 0.88, "HISS": 0.89, "r²SCAN": 1.02}, "part_of_each_relaxation_energy_from_ions_beyond_the_cell_eV": 0.27, "states": [{"charge": 0, "net_spin_μB": 0, "structure_in_HSE06": "One Be lies between the sites, with 3 O at 1.54 to 1.61 Å and 1 Zr at 2.78 Å. A 7-fold site of Zr is empty, 1.21 Å from the Be. Of the host's other atoms, these have drawn together: O–O from 2.80 to 1.44 Å. Of the host's other atoms, these have drawn apart: Zr–O from 2.16 to 3.05 Å.", "relaxation_is_a_rough_one_from_an_extended_curve_in": "HSE06 and DD-r²SCAN", "relaxation_energy_eV": {"HSE06": 3.0, "DD-r²SCAN": 3.12, "HISS": 3.84, "r²SCAN": 1.73}, "phonon_energy_meV": {"HSE06": 106, "DD-r²SCAN": 104, "HISS": 111, "r²SCAN": 98}, "Huang_Rhys_factor": {"HSE06": 29.0, "DD-r²SCAN": 31.0, "HISS": 35.0, "r²SCAN": 18.0}}, {"charge": -1, "net_spin_μB": 1, "structure_in_HSE06": "One Be lies between the sites, with 3 O at 1.54 to 1.61 Å and 1 Zr at 2.78 Å. A 7-fold site of Zr is empty, 1.21 Å from the Be.", "relaxation_is_a_rough_one_from_an_extended_curve_in": "HSE06, DD-r²SCAN, HISS and r²SCAN", "relaxation_energy_eV": {"HSE06": 3.95, "DD-r²SCAN": 4.18, "HISS": 4.48, "r²SCAN": 3.64}, "phonon_energy_meV": {"HSE06": 42, "DD-r²SCAN": 41, "HISS": 44, "r²SCAN": 36}, "Huang_Rhys_factor": {"HSE06": 92.0, "DD-r²SCAN": 97.0, "HISS": 98.0, "r²SCAN": 96.0}}], "electron_capture": {"reaction": "Be_Zr(0) + e⁻ → Be_Zr(-1)", "centre": "neutral", "energy_released_eV": {"HSE06": 3.24, "DD-r²SCAN": 3.83, "HISS": 3.58, "r²SCAN": 3.07}, "barrier_rests_on_an_extended_curve_in": "HSE06, DD-r²SCAN, HISS and r²SCAN", "barrier_on_the_curves_eV": {"HSE06": 0.07, "DD-r²SCAN": 0.02, "r²SCAN": 0.05}, "Marcus's_barrier_eV": {"HSE06": 0.0, "DD-r²SCAN": 0.0, "HISS": 0.02}, "no_cross_section": "No usable electron–phonon coupling was obtained."}, "hole_capture": {"reaction": "Be_Zr(-1) + h⁺ → Be_Zr(0)", "centre": "attractive", "energy_released_eV": {"HSE06": 2.05, "DD-r²SCAN": 2.18, "HISS": 2.56, "r²SCAN": 1.09}, "barrier_rests_on_an_extended_curve_in": "r²SCAN", "Marcus's_barrier_eV": {"HSE06": 0.15, "DD-r²SCAN": 0.15, "HISS": 0.15}, "no_cross_section": "No usable electron–phonon coupling was obtained."}, "agreement_between_methods": {"the_level_lies": {"in the gap's lower half": "HSE06, DD-r²SCAN, HISS and r²SCAN"}, "the_lower_barrier_on_the_curves_is": {"the electron's": "HSE06, DD-r²SCAN, HISS and r²SCAN"}, "the_electron's_capture_is": {"not inverted": "HSE06, DD-r²SCAN, HISS and r²SCAN"}, "the_hole's_capture_is": {"not inverted": "HSE06, DD-r²SCAN, HISS and r²SCAN"}, "range_of_λ_among_the_hybrids_as_percent_of_its_mean": 18}, "atoms_in_HSE06": {"orbital_that_takes_the_carrier": "By Löwdin's projections at x = 0.5 and one k-point, which can make like atoms differ, it has 40% on O5 (mostly p), 34% on O4 (mostly p) and 7% on O9 (mostly p), and 4% on the half of the atoms that is furthest from the defect.", "bonds_and_near_distances_that_change_most_Å_from_0_to_-1": ["O5–O4 1.442 → 3.137", "Zr3–O4 3.048 → 2.018", "Zr4–O4 2.133 → 1.931", "Zr3–O11 2.061 → 2.254", "Zr4–O12 2.170 → 2.338", "O10–Zr3 2.199 → 2.347"], "columns": "atom | place at x = 0, in Å from the defect's middle | move to x = 1, in Å | moments at x = 0 and 1, in μB | Bader charges likewise", "nearest_atoms": ["Be1 | -0.04 0.60 -0.03 | -0.01 -0.01 0.01 | 0.00 0.00 | 1.76 1.75", "O1 | -1.55 0.67 -0.34 | -0.01 -0.07 -0.02 | 0.00 0.02 | -1.48 -1.48", "O2 | 0.65 0.94 1.35 | -0.01 -0.01 0.01 | 0.00 0.00 | -1.51 -1.51", "O3 | 1.04 0.98 -1.15 | -0.01 0.03 0.02 | 0.00 0.00 | -1.50 -1.50", "O4 | -1.11 -2.10 -0.11 | -0.04 -0.12 0.86 | 0.00 0.01 | -0.70 -1.25", "O5 | -1.00 -1.67 -1.48 | 0.33 0.42 -0.71 | 0.00 0.76 | -0.76 -0.83", "O6 | 1.74 -1.84 -1.12 | -0.02 -0.01 0.01 | 0.00 0.03 | -1.34 -1.34", "O7 | 1.20 -1.78 1.80 | 0.12 0.01 0.00 | 0.00 0.00 | -1.34 -1.34", "Zr1 | 2.30 2.01 0.45 | -0.01 0.00 0.01 | 0.00 0.00 | 2.73 2.72", "Zr2 | 0.52 -2.81 -2.55 | 0.06 -0.04 -0.05 | 0.00 0.00 | 2.73 2.72", "Zr3 | -0.28 -2.80 2.74 | -0.12 0.08 -0.18 | 0.00 0.00 | 2.71 2.72", "Zr4 | -2.87 -3.22 0.34 | 0.08 0.03 0.14 | 0.00 0.00 | 2.72 2.68", "O8 | -2.03 -3.77 2.20 | -0.09 -0.14 0.19 | 0.00 0.00 | -1.36 -1.34", "O9 | -0.39 -1.94 -4.27 | 0.06 -0.12 -0.14 | 0.00 0.14 | -1.35 -1.27", "O10 | 0.74 -1.73 4.37 | -0.01 0.03 -0.03 | 0.00 0.00 | -1.38 -1.39", "O11 | 0.32 -4.26 4.07 | -0.02 0.00 -0.02 | 0.00 0.00 | -1.38 -1.39", "O12 | -3.99 -4.25 -1.21 | -0.01 -0.01 0.00 | 0.00 0.00 | -1.39 -1.40"]}, "curves_in_HSE06": {"columns": "x | Q in u½Å | the cell's energy in eV above its own minimum, of Be_Zr(0) | of Be_Zr(-1). Brackets mark a point that the curve leaves out, as one charge's electrons are changing their state there or before it, and a dash one that wasn't obtained.", "points": ["-0.19 | -1.20 | 2.666 | –", "-0.15 | -0.95 | 1.449 | –", "-0.11 | -0.68 | 0.621 | –", "-0.08 | -0.51 | 0.317 | (3.680)", "0.00 | 0.00 | 0.000 | (3.260)", "0.12 | 0.80 | 0.425 | 2.315", "0.25 | 1.60 | 1.204 | 1.433", "0.38 | 2.39 | 1.937 | 0.974", "0.50 | 3.19 | 2.460 | 0.738", "0.62 | 3.99 | 2.689 | 0.551", "0.75 | 4.79 | 2.725 | 0.322", "0.88 | 5.59 | 2.690 | 0.101", "1.00 | 6.39 | (2.686) | 0.000", "1.16 | 7.38 | (2.936) | 0.244", "1.24 | 7.89 | (3.310) | 0.638", "1.33 | 8.49 | (4.090) | 1.452", "1.41 | 9.03 | (5.263) | 2.660"]}, "host_crystal": {"primitive_cell_Å": ["5.1534 0.0000 -0.0098", "0.0000 5.2249 0.0000", "-0.8617 0.0000 5.2606"], "supercell_matrix": [[-1, -2, -1], [1, -2, 1], [-2, 1, 1]], "nearest_image_Å": 12.5, "means_over_directions_in_r²SCAN": {"optical_permittivity": 4.86, "static_permittivity": 20.1, "mean_longitudinal_optical_phonon_meV": 87}, "masses_of_one_band_and_valley_in_HSE06": {"electron": {"density_of_states": 3.1, "harmonic_mean": 1.4}, "hole": {"density_of_states": 3.3, "harmonic_mean": 2.6}}}, "notes_on_the_results": {"notes_with_values_in_HSE06_unless_they_name_another_method": ["In Be_Zr(0), Be has left its site.", "The search for starts, in HSE06 or r²SCAN, met a state well under its own lowest Be_Zr(0), at this charge or another, in which the host had rearranged further or another defect had formed. That state wasn't taken as a start.", "At the other charge's structure Be_Zr(0) has a lower electronic state than the one whose values are given: by 1.45 eV in HISS (net spin 2 μB) and 0.46 eV in r²SCAN (net spin 2 μB).", "This Be_Zr(-1) lies 0.34 eV above the lowest that was found at that charge, and so is metastable. The level between the two charges' lowest states is at 1.71 eV from the valence band's edge.", "In Be_Zr(-1), Be has left its site.", "Be_Zr(-1) is never the lowest charge (a negative U), by at least 0.37 eV: 0 and -2 are equal at 1.34 eV from the valence band's edge.", "In HSE06, DD-r²SCAN and HISS an atom moves by over 0.6 Å, so one straight vibration describes the change only roughly.", "In r²SCAN the relaxation energy of Be_Zr(0) is from a calculated point that the curves leave out, where the carrier has partly spread. The extended curve passes above it, at 3.02 eV, since the spreading lowers that point and the extension can overshoot, so the hole's barrier is rough.", "In r²SCAN a curve has a hump between the minima, so the straight line is a poor path, and its barriers, phonon energies and cross-sections may be far off."]}, "run_times": ["HSE06 relaxation and search for lower electronic states in our DFT code, 4 runs (144 atoms): 29 to 74 s each on one H100.", "HSE06 in our DFT code: both charges' relaxations, the points of both curves, and the searches for lower electronic states (144 atoms): 285 s on one H100.", "HSE06 relaxation of the perfect supercell, and band edges in the primitive cell, in our DFT code (144 atoms): 16 s on one H200.", "HSE06 electron–phonon couplings with the band edges in our DFT code (144 atoms): 64 s on one H100.", "DD-r²SCAN in our DFT code: both charges' relaxations, the points of both curves, and the searches for lower electronic states (144 atoms): 364 s on one H100.", "DD-r²SCAN relaxation of the perfect supercell, and band edges in the primitive cell, in our DFT code (144 atoms): 24 s on one H200.", "HISS in our DFT code: both charges' relaxations, the points of both curves, and the searches for lower electronic states (144 atoms): 349 s on one H100.", "HISS relaxation of the perfect supercell, and band edges in the primitive cell, in our DFT code (144 atoms): 33 s on one H200.", "r²SCAN in our DFT code: both charges' relaxations, the points of both curves, and the searches for lower electronic states (144 atoms): 1,146 s on 32 vCPUs (AMD EPYC 9755).", "r²SCAN relaxation of the perfect supercell, and band edges in the primitive cell, in our DFT code (144 atoms): 12 s on 32 vCPUs (AMD EPYC)."]}